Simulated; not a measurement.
{"formula": "FePd4Ag2", "space_group": "R-3m", "property": "altermagnetism and spin splitting", "method": {"name": "r²SCAN", "program": "dft", "known_error": "Its classing of a given order agreed with a second analysis for all 137 antiferromagnets in our tests, so it is as sure as the calculated order and structure."}, "notes": ["These values belong to the calculated collinear order, which may well not be the real one, and another order would have others.", "The remaining notes are on the crystal's structure and ground state.", "r²SCAN puts the magnetic metals Cr, Fe and Co too low in energy beside many of their compounds, so one that has been made can seem unstable, most of all where that element is among its competing phases.", "r²SCAN can give a metal moments that are too large, or that the real one lacks, and can choose the wrong order."], "caution": "The crystal's structure or ground state is in some doubt; see the notes after the results.", "values": {"is_altermagnet": false, "largest_spin_moment_within_a_sphere_μB": 3.32}, "structure": {"cell": {"a": 2.791, "c": 47.351}, "sites": [["Fe", "3a", 0, 0, 0], ["Pd", "6c", 0, 0, 0.1426], ["Pd", "6c", 0, 0, 0.29], ["Ag", "6c", 0, 0, 0.427]], "relaxed_in": "r²SCAN", "starting_structure": "a calculated one from the Alexandria database"}, "ground_state": {"method": "r²SCAN", "program": "dft", "energy_above_hull_meV_per_atom": 63, "magnetic_order": "antiferromagnetic", "kind_of_order_is_decided_in_this_method": false}, "notes_on_the_results": {"notes": ["In the calculated order, spins are parallel out to 15.54 Å, and opposed in all of the Fe–Fe pairs at 15.87 Å and in all at 16.11 Å. The real crystal's pattern can be another.", "It isn't an altermagnet, since a translation takes one spin's atoms to the other's, which makes the two spins' bands the same at every k-point. None of the orders that were searched is one.", "The remaining notes are on the crystal's structure and ground state.", "The magnetic order is undecided, since the lowest states are too close to rank with confidence."]}}